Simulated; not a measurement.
{"material": "Na(110) on SiC(11−20) (4H structure)", "family": "metal films on covalent crystals", "design": {"metal": "Na(110)", "substrate": "4H-SiC(11-20)"}, "interface": "Na(110) on SiC(11−20) (4H structure)", "metal_structure": "bcc", "model": "A clean film on a clean face, at 0 K. It is strained to a common cell with at least six of its atoms to a layer, and never to a smaller one or a multiple of that, even where the two lattices match, so it usually meets the face at many different sites. The work of adhesion is the work to part them, or twice the metal's surface energy if that is less. The contact angle follows from it by the Young–Dupré equation.", "method": "r²SCAN+rVV10 with PAW at 450 eV, in the DFT code. The learned potential PET-MAD searched for the face's reconstruction and the film's placing, and DFT relaxed the lowest that it found, with the ceramic's lower half held and the film's outer layers rigid. There is no dipole correction. Each material's crystal and surface energy, and an insulator's band edges, were calculated once beforehand, and aren't among this design's timed runs.", "check_against_measurements": {"summary": "This method failed its check. The work of adhesion was compared with published wetting, mostly read at second hand. Nearly all is of liquid drops, whose works were divided by 0.78, the median ratio of the liquids' measured tensions to the calculated surface energies. On 27 pairs, changes were 0.65 J/m² off, where 0.45 was allowed and predicting none gives 0.61, and the values were 0.7 J/m² too high on average, perhaps because the measured faces were oxidised. Changes of metal on one crystal were 0.44 off, against 0.70, and changes of crystal 0.92, against 0.36. The angle was not scored, and the height and the barrier are unchecked. Only six of the listed crystals were compared, and no film of Sb, Bi or a compound.", "properties": {}}, "caution": "Some of these results are doubtful; see the notes after them.", "work_of_adhesion_J_per_m2": 0.53, "work_to_part_J_per_m2": 1.21, "work_to_part_before_sides_relax_J_per_m2": 1.64, "work_to_part_by_PET_MAD_J_per_m2": 1.01, "given_back_as_sides_relax_J_per_m2": {"film": 0.13, "ceramic": 0.31}, "contact_angle_degrees": 0, "metal_surface_energy_J_per_m2": 0.26, "ceramic_surface_energy_mean_of_both_faces_J_per_m2": 3.26, "first_layer_above_highest_ceramic_atom_angstrom": 1.95, "first_layer_to_nearest_ceramic_atom": {"Na–Si": {"least_angstrom": 2.77, "mean_angstrom": 2.94, "film_atoms": 9, "film_atoms_near_the_least": 8, "near_means_within_angstrom": 0.35}, "Na–C": {"least_angstrom": 2.41, "mean_angstrom": 2.56, "film_atoms": 9, "film_atoms_near_the_least": 9, "near_means_within_angstrom": 0.35}}, "in_the_top_angstrom_of_a_cell_of_the_bare_face": "4 C and 4 Si", "area_angstrom2": 107.2, "film_principal_strains": [-0.0236, -0.026], "angle_as_laid_between_film_shortest_in_plane_bond_and_face_shortest_repeat_degrees": 0.0, "k_mesh": [3, 3, 1], "electron_barrier_with_HSE06_edges_eV": 1.43, "ceramic_HSE06_gap_on_its_mesh_eV": 3.14, "barrier_range_over_the_middle_atoms_eV": 0.28, "barrier_definition": "The bulk's HSE06 conduction edge, lined up on the electrostatic potential at the slab's middle atoms, less the slab's r²SCAN+rVV10 Fermi level. The range is the span of those atoms' line-ups. That span is between single sites of a thin, relaxed slab, and isn't the mean's error. In 173 test designs the innermost atoms alone moved the mean by at most about 0.25 eV.", "bulk_HSE06_and_r2SCAN_edges_seconds_on_16_CPUs": 20, "crystals": ["SiC is indexed in P63mc, with a = 3.075 Å, c = 10.067 Å, as DFT relaxed it. It started from the Materials Project's entry mp-11714, which PET-MAD relaxed first."], "structure_relaxed_by_PET_MAD": {"cell_angstrom": [[0.0, 10.067, 0.0], [-10.651, 0.0, 0.0], [0.0, 0.0, 30.101]], "elements": ["Si", "Si", "Si", "Si", "Si", "Si", "Si", "Si", "C", "C", "C", "C", "C", "C", "C", "C", "Si", "Si", "Si", "Si", "Si", "Si", "Si", "Si", "C", "C", "C", "C", "C", "C", "C", "C", "Si", "Si", "Si", "Si", "Si", "Si", "Si", "Si", "C", "C", "C", "C", "C", "C", "C", "C", "Si", "Si", "Si", "Si", "Si", "Si", "C", "C", "C", "C", "C", "C", "Si", "Si", "C", "C", "Si", "Si", "Si", "Si", "Si", "Si", "Si", "Si", "C", "C", "C", "C", "C", "C", "C", "C", "Si", "Si", "Si", "Si", "C", "C", "C", "C", "Si", "Si", "Si", "Si", "C", "C", "C", "C", "Na", "Na", "Na", "Na", "Na", "Na", "Na", "Na", "Na", "Na", "Na", "Na", "Na", "Na", "Na", "Na", "Na", "Na", "Na", "Na", "Na", "Na", "Na", "Na", "Na", "Na", "Na", "Na", "Na", "Na", "Na", "Na", "Na", "Na", "Na", "Na"], "positions_angstrom": [[-2.83, 9.962, 5.727], [-8.155, 9.962, 5.727], [-2.493, 4.929, 5.728], [-7.819, 4.929, 5.728], [-1.075, 7.463, 5.771], [-6.4, 7.463, 5.771], [-4.248, 2.43, 5.772], [-9.574, 2.43, 5.772], [-2.655, 8.221, 5.5], [-7.981, 8.221, 5.5], [-2.668, 3.188, 5.5], [-7.993, 3.188, 5.5], [-0.918, 5.729, 5.589], [-6.244, 5.729, 5.589], [-4.405, 0.696, 5.589], [-9.731, 0.696, 5.589], [-5.33, 0.018, 7.027], [-0.004, 0.018, 7.027], [-5.32, 5.052, 7.027], [-10.645, 5.052, 7.027], [-3.543, 7.565, 6.996], [-8.868, 7.565, 6.996], [-1.781, 2.532, 6.996], [-7.107, 2.532, 6.996], [-5.304, 8.208, 7.049], [-10.629, 8.208, 7.049], [-5.346, 3.175, 7.049], [-0.02, 3.175, 7.049], [-3.564, 5.681, 7.034], [-8.89, 5.681, 7.034], [-1.76, 0.648, 7.034], [-7.086, 0.648, 7.034], [-2.663, -0.0, 8.603], [-7.988, -0.0, 8.603], [-2.663, 5.033, 8.603], [-7.988, 5.033, 8.603], [-0.888, 7.549, 8.603], [-6.213, 7.549, 8.603], [-4.438, 2.516, 8.603], [-9.764, 2.516, 8.603], [-2.663, 8.18, 8.603], [-7.988, 8.18, 8.603], [-2.663, 3.146, 8.603], [-7.988, 3.146, 8.603], [-0.888, 5.656, 8.603], [-6.213, 5.656, 8.603], [-4.438, 0.623, 8.603], [-9.764, 0.623, 8.603], [-5.323, 0.008, 10.148], [-0.006, 0.001, 10.118], [-5.323, 5.036, 10.142], [-0.004, 5.029, 10.139], [-3.562, 7.541, 10.105], [-8.881, 7.546, 10.114], [-5.333, 8.183, 10.153], [-0.008, 8.176, 10.147], [-5.315, 3.146, 10.159], [0.001, 3.142, 10.154], [-3.546, 5.653, 10.148], [-8.879, 5.658, 10.131], [-1.779, 2.52, 10.145], [-7.09, 2.512, 10.114], [-1.781, 0.626, 10.134], [-7.103, 0.621, 10.148], [-2.68, 0.018, 11.693], [-7.975, 0.01, 11.722], [-2.667, 5.036, 11.734], [-7.982, 5.036, 11.682], [-0.906, 7.523, 11.694], [-6.222, 7.556, 11.72], [-4.427, 2.531, 11.748], [-9.77, 2.521, 11.724], [-2.659, 8.2, 11.666], [-7.984, 8.197, 11.696], [-2.658, 3.16, 11.724], [-7.999, 3.159, 11.667], [-0.903, 5.646, 11.702], [-6.232, 5.676, 11.678], [-4.436, 0.644, 11.701], [-9.739, 0.627, 11.692], [-5.339, 10.045, 13.223], [-0.185, 9.909, 12.939], [-5.315, 5.027, 13.185], [-10.575, 4.931, 13.165], [-5.36, 8.203, 13.258], [-10.666, 8.168, 13.233], [-5.325, 3.186, 13.282], [0.065, 3.107, 13.298], [-3.764, 7.466, 12.923], [-9.076, 7.412, 12.947], [-1.639, 2.447, 13.149], [-6.912, 2.43, 12.949], [-3.594, 5.726, 13.208], [-8.91, 5.675, 13.144], [-1.738, 0.645, 13.149], [-7.09, 0.67, 13.236], [-7.264, 8.795, 14.961], [-7.744, 5.008, 15.196], [-5.802, 11.885, 15.537], [-11.954, 6.956, 14.986], [-10.997, 3.676, 15.784], [-9.146, 11.564, 14.792], [-4.82, 7.062, 15.542], [-14.175, 3.949, 15.052], [-13.418, 10.438, 15.311], [-6.964, 9.3, 18.626], [-5.93, 5.8, 18.645], [-4.596, 2.498, 18.749], [-10.456, 9.334, 18.005], [-9.468, 5.988, 18.504], [-8.239, 2.6, 18.455], [-14.089, 9.12, 18.627], [-13.002, 5.792, 18.529], [-11.816, 2.383, 18.776], [-8.233, 7.578, 21.624], [-7.049, 4.222, 21.624], [-5.866, 10.933, 21.624], [-11.783, 7.578, 21.624], [-10.6, 4.222, 21.624], [-9.416, 10.933, 21.624], [-4.682, 7.578, 21.624], [-14.15, 4.222, 21.624], [-12.967, 10.933, 21.624], [-7.049, 9.255, 24.601], [-5.866, 5.9, 24.601], [-4.682, 2.544, 24.601], [-10.6, 9.255, 24.601], [-9.416, 5.9, 24.601], [-8.233, 2.544, 24.601], [-14.15, 9.255, 24.601], [-12.967, 5.9, 24.601], [-11.783, 2.544, 24.601]]}, "structure_relaxed_by_DFT": {"cell_angstrom": [[0.0, 10.067, 0.0], [-10.651, 0.0, 0.0], [0.0, 0.0, 30.101]], "elements": ["Si", "Si", "Si", "Si", "Si", "Si", "Si", "Si", "C", "C", "C", "C", "C", "C", "C", "C", "Si", "Si", "Si", "Si", "Si", "Si", "Si", "Si", "C", "C", "C", "C", "C", "C", "C", "C", "Si", "Si", "Si", "Si", "Si", "Si", "Si", "Si", "C", "C", "C", "C", "C", "C", "C", "C", "Si", "Si", "Si", "Si", "Si", "Si", "C", "C", "C", "C", "C", "C", "Si", "Si", "C", "C", "Si", "Si", "Si", "Si", "Si", "Si", "Si", "Si", "C", "C", "C", "C", "C", "C", "C", "C", "Si", "Si", "Si", "Si", "C", "C", "C", "C", "Si", "Si", "Si", "Si", "C", "C", "C", "C", "Na", "Na", "Na", "Na", "Na", "Na", "Na", "Na", "Na", "Na", "Na", "Na", "Na", "Na", "Na", "Na", "Na", "Na", "Na", "Na", "Na", "Na", "Na", "Na", "Na", "Na", "Na", "Na", "Na", "Na", "Na", "Na", "Na", "Na", "Na", "Na"], "positions_angstrom": [[-2.83, 9.962, 5.727], [-8.155, 9.962, 5.727], [-2.493, 4.929, 5.728], [-7.819, 4.929, 5.728], [-1.075, 7.463, 5.771], [-6.4, 7.463, 5.771], [-4.248, 2.43, 5.772], [-9.574, 2.43, 5.772], [-2.655, 8.221, 5.5], [-7.981, 8.221, 5.5], [-2.668, 3.188, 5.5], [-7.993, 3.188, 5.5], [-0.918, 5.729, 5.589], [-6.244, 5.729, 5.589], [-4.405, 0.696, 5.589], [-9.731, 0.696, 5.589], [-5.33, 0.018, 7.027], [-0.004, 0.018, 7.027], [-5.32, 5.052, 7.027], [-10.645, 5.052, 7.027], [-3.543, 7.565, 6.996], [-8.868, 7.565, 6.996], [-1.781, 2.532, 6.996], [-7.107, 2.532, 6.996], [-5.304, 8.208, 7.049], [-10.629, 8.208, 7.049], [-5.346, 3.175, 7.049], [-0.02, 3.175, 7.049], [-3.564, 5.681, 7.034], [-8.89, 5.681, 7.034], [-1.76, 0.648, 7.034], [-7.086, 0.648, 7.034], [-2.663, -0.0, 8.603], [-7.988, -0.0, 8.603], [-2.663, 5.033, 8.603], [-7.988, 5.033, 8.603], [-0.888, 7.549, 8.603], [-6.213, 7.549, 8.603], [-4.438, 2.516, 8.603], [-9.764, 2.516, 8.603], [-2.663, 8.18, 8.603], [-7.988, 8.18, 8.603], [-2.663, 3.146, 8.603], [-7.988, 3.146, 8.603], [-0.888, 5.656, 8.603], [-6.213, 5.656, 8.603], [-4.438, 0.623, 8.603], [-9.764, 0.623, 8.603], [-5.32, 0.006, 10.154], [-0.01, -0.002, 10.125], [-5.324, 5.036, 10.151], [-0.006, 5.032, 10.153], [-3.56, 7.541, 10.11], [-8.878, 7.547, 10.118], [-5.328, 8.185, 10.139], [-0.004, 8.177, 10.139], [-5.318, 3.15, 10.146], [-0.004, 3.146, 10.144], [-3.547, 5.654, 10.132], [-8.881, 5.66, 10.119], [-1.783, 2.521, 10.146], [-7.089, 2.514, 10.112], [-1.779, 0.63, 10.124], [-7.099, 0.626, 10.129], [-2.684, 0.01, 11.686], [-7.973, 0.013, 11.705], [-2.66, 5.031, 11.716], [-7.976, 5.042, 11.675], [-0.907, 7.517, 11.697], [-6.208, 7.556, 11.721], [-4.428, 2.526, 11.737], [-9.78, 2.531, 11.72], [-2.655, 8.197, 11.647], [-7.97, 8.206, 11.674], [-2.664, 3.156, 11.709], [-8.007, 3.161, 11.651], [-0.897, 5.646, 11.7], [-6.228, 5.68, 11.672], [-4.435, 0.646, 11.691], [-9.739, 0.638, 11.686], [-5.312, 10.064, 13.27], [-0.191, 9.913, 12.936], [-5.336, 5.045, 13.233], [-10.588, 4.965, 13.232], [-5.337, 8.21, 13.244], [-10.657, 8.167, 13.209], [-5.337, 3.191, 13.249], [0.04, 3.12, 13.261], [-3.739, 7.468, 12.937], [-9.053, 7.426, 12.95], [-1.652, 2.441, 13.155], [-6.91, 2.43, 12.926], [-3.606, 5.718, 13.138], [-8.908, 5.685, 13.102], [-1.751, 0.635, 13.131], [-7.073, 0.672, 13.176], [-7.274, 8.764, 14.889], [-7.719, 5.111, 15.189], [-5.801, 11.874, 15.525], [-11.844, 7.048, 15.047], [-11.086, 3.686, 15.746], [-9.144, 11.59, 14.736], [-4.804, 7.025, 15.538], [-14.16, 3.962, 15.013], [-13.462, 10.489, 15.287], [-6.95, 9.257, 18.491], [-5.962, 5.764, 18.54], [-4.6, 2.494, 18.648], [-10.466, 9.31, 18.022], [-9.504, 5.955, 18.442], [-8.253, 2.577, 18.422], [-14.077, 9.12, 18.513], [-13.018, 5.76, 18.427], [-11.823, 2.371, 18.697], [-8.241, 7.559, 21.513], [-7.057, 4.204, 21.513], [-5.874, 10.915, 21.513], [-11.791, 7.559, 21.513], [-10.608, 4.204, 21.513], [-9.424, 10.915, 21.513], [-4.69, 7.559, 21.513], [-14.158, 4.204, 21.513], [-12.975, 10.915, 21.513], [-7.057, 9.237, 24.489], [-5.874, 5.882, 24.489], [-4.69, 2.526, 24.489], [-10.608, 9.237, 24.489], [-9.424, 5.882, 24.489], [-8.241, 2.526, 24.489], [-14.158, 9.237, 24.489], [-12.975, 5.882, 24.489], [-11.791, 2.526, 24.489]]}, "work_of_adhesion_is_capped": "The calculated work to part is larger than the metal's own work of cohesion, so the work of adhesion is the latter. The work to part is the interface's, and a margin of under about 0.1 J/m² doesn't settle which would break first.", "notes_on_the_results": {"warnings": ["The first layer's atoms have moved sideways against one another by 0.8 Å in rms, so that layer has turned or rearranged under the rest of the film, and the results are for that structure. In PET-MAD this placing takes 1.01 J/m² to part, against a median of 0.98 for all 16."]}, "run_times": ["search of a film's placings with PET-MAD (132 atoms): 73 s on 16 vCPUs (Intel Xeon).", "r²SCAN+rVV10 relaxation of a slab, 5 runs (36 to 132 atoms): 35 to 341 s each on 16 vCPUs (Intel Xeon).", "r²SCAN+rVV10 levels of a slab (132 atoms): 85 s on 16 vCPUs (Intel Xeon)."]}